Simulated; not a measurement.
{"formula": "MgZr2Ni", "space_group": "P4mm", "property": "electric field gradients and quadrupole couplings", "method": {"name": "r²SCAN", "program": "our DFT code", "known_error": "In our tests on 74 crystals, 83 quadrupole couplings of various elements lay typically 10% from the measured ones, and within 25% four times in five, though small ones can be far off."}, "notes": ["The gradients are for atoms at rest. Vzz is the tensor's principal value of largest size. A coupling is the size of eQVzz/h, for the isotope's tabulated quadrupole moment Q (Stone, IAEA, INDC(NDS)-0833, 2021). A site's number counts its element's sites in the structure's order.", "The gradient at Ni is less sure than the known error says. In our repeats of gradients over 0.3 × 10²¹ V/m² that passed our other checks, our DFT code's and VASP's sizes differed by over a quarter at 17 of 48 sites of Ni and 12 of 44 of Ir, against 4% of all others."], "caution": "Some of these results are doubtful; see the notes after them.", "values": {"sites": {"Mg": {"Vzz_1e21_V_per_m2": -0.31, "asymmetry": 0.0, "Vzz_axis": "along c (towards a neighbouring Zr)", "isotope": "25Mg", "quadrupole_coupling_size_MHz": 1.51, "highest_NQR_line_MHz": 0.452}, "Zr1": {"Vzz_1e21_V_per_m2": 3.12, "asymmetry": 0.0, "isotope": "91Zr", "quadrupole_coupling_size_MHz": 13.3, "highest_NQR_line_MHz": 3.99}, "Zr2": {"Vzz_1e21_V_per_m2": 3.11, "asymmetry": 0.0, "isotope": "91Zr", "quadrupole_coupling_size_MHz": 13.2, "highest_NQR_line_MHz": 3.97}, "Ni": {"Vzz_1e21_V_per_m2": -1.32, "asymmetry": 0.0, "isotope": "61Ni", "quadrupole_coupling_size_MHz": 5.18, "highest_NQR_line_MHz": 2.59}}}, "structure": {"cell": {"a": 3.2, "c": 7.51}, "sites": [["Mg", "1a", 0, 0, 0], ["Zr", "1a", 0, 0, 0.4045], ["Zr", "1b", 0.5, 0.5, 0.6918], ["Ni", "1b", 0.5, 0.5, 0.2114]], "relaxed_in": "r²SCAN", "starting_structure": "a calculated one from the Alexandria database"}, "ground_state": {"method": "r²SCAN", "program": "our DFT code", "energy_above_hull_meV_per_atom": 100, "magnetic_order": "none"}, "notes_on_the_results": {"notes": ["At Zr1, Zr2 and Ni, a coarser mesh of k-points may change the gradient by up to a quarter, or by 0.04 × 10²¹ V/m² where it is small."]}, "run_times": {"this_property": ["Our DFT code, r²SCAN single point with electric field gradients (4 atoms, 12,960 k-points): 26 s on 16 vCPUs (AMD EPYC).", "Our DFT code, r²SCAN single point with electric field gradients (4 atoms, 5,054 k-points): 37 s on 4 vCPUs (AMD EPYC).", "Together these used 9.4 vCPU-minutes."]}}